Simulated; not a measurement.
{"formula": "FrHg3F7", "space_group": "C2/m", "property": "relaxed structure and formation energy", "method": {"name": "r²SCAN", "program": "our DFT code", "known_error": "On oxides and halides in our tests, it missed measured formation enthalpies by 0.07 eV per atom and volumes by 1% on average."}, "notes": ["The values with spin–orbit coupling rest on a further run, with no atom moved. All the others leave it out. In our tests on six compounds, our DFT code and VASP differed by 0.01 eV per atom on average in the coupling's effect on the formation energy.", "The hull is built from a list of measured and predicted phases of these elements, in the same method. Most of those were relaxed by a learned potential and then loosely by DFT, which in a few left the potential's cell as it was.", "A label such as Hg1 counts that element's sites, in the structure's order.", "The formation energy is relative to bcc Fr (a calculated form, as the solid has never been made), solid Hg and F₂ molecules.", "Our list of phases has no other structure of this formula, so none was compared.", "Nearly all the compounds of Fr from which the hull is built are copies of like elements' compounds, so a missing competing phase is likelier than usual.", "Francium has no stable isotope, so this crystal is radioactive.", "The gap of a halide in r²SCAN is typically 25 to 35% too narrow, by our tests.", "With spin–orbit coupling a gap in r²SCAN is usually too narrow, so it needn't be nearer the real one than the gap without."], "structure": {"cell": {"a": 7.452, "b": 8.507, "c": 6.143, "beta": 106.3}, "sites": [["Fr", "2a", 0, 0, 0], ["Hg", "2b", 0, 0.5, 0], ["Hg", "4h", 0, 0.265, 0.5], ["F", "2c", 0, 0, 0.5], ["F", "4i", 0.3856, 0, 0.2865], ["F", "8j", 0.1791, 0.2995, 0.2521]], "relaxed_in": "r²SCAN", "before_relaxation": {"source": "a guess, made by putting other elements into another crystal's structure, with its cell estimated from like compounds, by learned potentials and a fit to DFT's volumes", "space_group": "C2/m", "cell": {"a": 7.676, "b": 8.714, "c": 6.105, "beta": 107.9}, "sites": [["Fr", "2a", 0, 0, 0], ["Hg", "2b", 0, 0.5, 0], ["Hg", "4h", 0, 0.2644, 0.5], ["F", "2c", 0, 0, 0.5], ["F", "4i", 0.3822, 0, 0.2761], ["F", "8j", 0.1651, 0.2922, 0.2553]]}}, "values": {"formation_energy_eV_per_atom": -1.805, "energy_above_hull_meV_per_atom": 61, "band_gap_eV": 1.7, "gap_is_direct": false, "least_direct_gap_eV": 1.88, "density_g_per_cm3": 8.51, "volume_Å3_per_atom": 16.99, "magnetic_order": "none", "formation_energy_with_spin_orbit_eV_per_atom": -1.791, "band_gap_with_spin_orbit_eV": 1.58, "least_direct_gap_with_spin_orbit_eV": 1.78, "dimensions_of_bonding": 3, "is_polar": false, "nearest_neighbours_Å": {"Hg–F": 2.16, "Fr–F": 2.92}, "neighbours": {"Fr": "12 F (8 at 2.92 to 3.08 and 4 at 3.62 Å) [distorted FrF₁₂ icosahedron]", "Hg1": "6 F (2 at 2.16 and 4 at 2.43 Å, the nearest two 180° apart)", "Hg2": "7 F at 2.25 to 2.51 Å", "F1": "2 Hg at 2.25 Å (180° apart) and 2 Fr at 3.07 Å", "F2": "3 Hg (1 at 2.16 and 2 at 2.41 Å) and 1 Fr at 2.92 Å", "F3": "3 Hg (1 at 2.31, 1 at 2.43 and 1 at 2.51 Å) and 2 Fr at 3.08 and 3.62 Å"}, "shortest_distances_of_other_pairs_Å": {"Hg–Hg": 3.67, "Fr–Hg": 3.73}, "lowest_mixture_of_other_formulas": [{"formula": "HgF2", "space_group": "Fm-3m", "share_of_atoms": 0.545, "formation_energy_eV_per_atom": -1.614, "structure_is_from": "the Materials Project"}, {"formula": "FrHgF3", "space_group": "Pm-3m", "share_of_atoms": 0.455, "formation_energy_eV_per_atom": -2.17, "structure_is_by_analogy": true}], "energy_above_that_mixture_meV_per_atom": 61}, "notes_on_the_results": {"notes": ["DFT reaches this structure both by itself and after a learned potential has taken the relaxation's first steps. No distortion of lower symmetry was looked for, except any that an order of spins or orbitals brings, so the crystal may be unstable against one.", "Through its 6 F, Hg1 shares edges with 4 Hg, and corners with 4 Hg (Hg–F–Hg 143°). Through its 7 F, Hg2 shares edges with 5 Hg, and corners with 3 Hg. That count leaves out Fr.", "The relaxed crystal is itself among the listed phases, one built by analogy with a form of CsHg₃F₇.", "No moments survive from a start with parallel spins.", "The band gap is indirect, from a point near k = (0.06, 0.46, −0.01) to Γ. The least direct gap lies at Γ. Here k is in the reciprocal axes of the conventional cell."]}, "run_times": {"relaxation_and_ground_state": ["The learned potential PET-MAD, first guess at the structure, which DFT may not use (11 atoms): 16 s on 4 vCPUs (AMD EPYC).", "Our DFT code, r²SCAN single point, 4 runs (11 atoms): from 12 s (36 k-points) to 44 s (50 k-points, spin-polarised) on 4 vCPUs (Intel Xeon), summing to 2.2 min.", "Our DFT code, r²SCAN relaxation, 2 runs (11 atoms): 55 s (36 k-points, 5 steps) and 83 s (45 k-points, 10 steps) on 4 vCPUs (Intel Xeon).", "Our DFT code, r²SCAN single point with band energies (11 atoms, 48 k-points, bands at 105 k-points): 8 s on 16 vCPUs (Intel Xeon).", "Our DFT code, r²SCAN single point with band energies (11 atoms, 48 k-points, bands at 28 k-points): 14 s on 4 vCPUs (Intel Xeon).", "Our DFT code, r²SCAN+SOC single point with band energies, 2 runs (11 atoms, 36 k-points): 23 s (bands at 12 k-points) and 3.7 min (with a search for the band edges over many further k-points) on 16 vCPUs (Intel Xeon).", "Together these used 88 vCPU-minutes."]}}